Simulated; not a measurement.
{"film": "amorphous Ga₂O₃", "guest": "Ag", "method": "Plane-wave PAW DFT in our DFT code, at Γ, in fixed periodic cells with one added atom of the guest. Many starts were proposed by a learned potential, and r²SCAN found every structure here, with a cutoff of 330 eV, coarse grids and a held total spin. Energies are single points at those structures, with a free spin and the program's search for lower electronic states, in r²SCAN, r²SCAN+rVV10 and PBEsol at 570 eV, and in HSE06 and DD-PBE0 at 510 eV. (The cutoffs are smooth, and the program's warnings quote their upper ends, 10% higher.) Another method may prefer another site, spin or path than r²SCAN's. DD-PBE0 is PBE0 with 1/ε∞ of exact exchange, here 0.29. A full shell with a wide gap was tested for a magnetic state only in r²SCAN. There is no spin–orbit coupling, and no thermal or zero-point term. A cell's highest filled and lowest empty Kohn–Sham levels are given where they lie at the guest, shifted for its images, which can put them outside the gap.", "cells": "The film is modelled by 6 periodic cells, with no surface, which were chosen from 8 for a low energy and a wide gap. First the learned potential PET-MAD-S 1.6 quenched them from the melt at a median rate of about 50 K/ps, with springs to keep hot anions from pairing. r²SCAN, in an earlier build of our DFT code, then aged each by keeping whichever of over 100 local disturbances lowered it, and r²SCAN+rVV10 relaxed it to zero stress. This record uses 2 of them.", "check_against_measurements": "We found no measured energy of solution or charge level to check these against. Ten ions' bonds in silica, two silicate glasses and As₂Se₃ were a mean of 3.7% from those in X-ray absorption, and mostly too long, which missed our mark of 3%. The measured ions have compensating charges nearby, which these lack, and six are in a glass of another composition.", "known_errors": "Cells scatter by a median 0.14 eV, and in 10 trials another seed's first search moved the stablest energy by a mean of 0.15 eV (each about 6% of a typical one), and at worst by 0.65 eV. In cells four times as large, 9 energies at charge +1 moved by a mean of 0.02 eV (about 1%), 16 at +2 by 0.10 eV (2%), and 10 at higher charges by 0.25 eV (5%), and at worst by 0.53 eV. About a tenth of charged sites have a potential that is centred away from the guest, and can be further off. VASP's r²SCAN, at the same structures, differed from 21 energies of solution by a mean of 0.04 eV (1.5%). A search twice as hard found a site over 0.1 eV lower for 16 of 81 charges, and ended that much higher for 3. Real films have rarer and deeper sites, and other defects, than a few small cells do, and their density may differ.", "film_alone": {"atoms_in_a_cell": {"Ga": 42, "O": 63}, "density_g_per_cm3": 5.33, "r²SCAN_permittivity_at_Γ_as_a_median_of_three_cells": {"static": 11.27, "optical": 3.47}, "gap_at_Γ_eV": {"r²SCAN": 2.6, "r²SCAN+rVV10": 2.55, "PBEsol": 1.95, "HSE06": 3.78, "DD-PBE0": 4.93}}, "definitions": "An energy of solution is that of moving one atom from its own crystal (fcc Ag, relaxed in each semilocal method on a dense mesh), or from the vacuum, to the lowest site found in a cell. Any electrons go to or from the middle of that method's gap. A real contact sets another Fermi level, and each eV higher adds the charge × 1 eV, so a negative energy needn't mean that the metal dissolves. A charge is the whole cell's, and needn't be the guest's oxidation state. Its images are corrected by Kumagai and Oba's scheme. Charges from −1 to +2 were tried. A learned potential relaxed over 100 starts in a cell, in its voids and its bonds, and at each charge r²SCAN relaxed the lowest few and some others. In cell 1 r²SCAN also started from low sites found there for Mn, La and K. In cell 2 r²SCAN also started from low sites found there for Rh, Ir and Au. The guest replaces no atom, so a slow reaction with the film could end lower. A charge has values only if r²SCAN leaves no loose electron, hole or spin in the film in at least half of the cells, though the film's own bonds may take up or give a pair of electrons. A level under 0 or over the gap lies in a band. Two of the film's atoms count as bonded up to 0.33 Å over their covalent radii's sum, unless both are Si, Ge, B or P and they share two or more N, O or C neighbours. A bond is listed as broken or made only if their distance also changes by over 0.5 Å, and a metal's contacts with metals, Si or Ge aren't listed.", "stablest_charge_at_mid-gap": {"r²SCAN": "+1", "r²SCAN+rVV10": "+1", "PBEsol": "+1", "HSE06": "+1", "DD-PBE0": "+1"}, "its_mean_energy_of_solution_eV": {"from_its_crystal": {"r²SCAN": -0.2, "r²SCAN+rVV10": -0.36, "PBEsol": -0.06}, "from_the_free_atom": {"r²SCAN": -3.07, "r²SCAN+rVV10": -3.53, "PBEsol": -3.14, "HSE06": -2.71, "DD-PBE0": -2.88}}, "references'_moments_μB": {"the_free_atom": 1.0}, "mean_charge_levels_over_the_valence_edge_eV": {"r²SCAN": {"+2/+1": 0.69}, "r²SCAN+rVV10": {"+2/+1": 0.7}, "PBEsol": {"+2/+1": 0.59}, "HSE06": {"+2/+1": 1.28}, "DD-PBE0": {"+2/+1": 1.86}}, "methods_agree_on": {"the_stablest_charge": true, "the_sign_from_its_crystal": true, "the_sign_from_the_free_atom": true}, "by_charge": {"+1": {"mean_from_its_crystal_eV": {"r²SCAN": -0.2, "r²SCAN+rVV10": -0.36, "PBEsol": -0.06}, "mean_from_the_free_atom_eV": {"r²SCAN": -3.07, "r²SCAN+rVV10": -3.53, "PBEsol": -3.14, "HSE06": -2.71, "DD-PBE0": -2.88}, "r²SCAN_lowest_sites": {"cell 1": {"from_its_crystal_eV": -0.18, "charge_correction_in_that_eV": 0.06, "film's_bonds_changed": {"broken": {"Ga–O": 2}, "made": {"Ga–O": 2}}, "neighbours_Å": "O 2.17, O 2.38, O 2.39, O 2.50", "guest's_Bader_charge_e": 0.64, "cell's_moment_μB": 0, "highest_filled_level": {"over_the_film's_valence_edge_eV": 0.55, "share_on_the_guest": 0.46}, "atoms_within_3.6_Å_of_the_guest_xyz": "O 0.16 0.01 -2.17; O 0.20 -1.81 1.54; O -0.28 1.26 2.02; O 2.32 0.40 0.84; Ga 2.07 -1.14 1.90; O -0.66 -2.84 -0.84; Ga 1.66 1.68 1.95; Ga -1.46 -0.68 -2.78; O -3.07 0.85 0.46; Ga -2.10 1.48 1.99; O 0.70 2.77 -1.57; Ga 1.82 -0.57 -2.90; Ga -1.65 -2.18 2.15; Ga -0.14 1.84 -3.02; O -2.88 -1.97 0.67; O -2.09 -0.42 2.86; Ga -0.29 0.08 3.57"}, "cell 2": {"from_its_crystal_eV": -0.22, "charge_correction_in_that_eV": 0.02, "film's_bonds_changed": {"broken": {"Ga–O": 21}, "made": {"Ga–O": 23}}, "neighbours_Å": "O 2.16, O 2.16, O 2.46, O 2.65", "guest's_Bader_charge_e": 0.64, "cell's_moment_μB": 0, "highest_filled_level": {"over_the_film's_valence_edge_eV": 0.87, "share_on_the_guest": 0.51}, "atoms_within_3.6_Å_of_the_guest_xyz": "O -1.75 1.24 -0.23; O 1.49 -1.55 0.29; O 1.47 0.29 1.96; O 1.93 0.33 -1.79; O -2.11 -0.50 1.98; Ga -2.95 -0.03 0.32; O -2.38 -1.80 -0.05; Ga -1.14 2.78 -0.89; Ga 2.11 2.09 -1.07; O 0.38 2.52 -1.90; Ga 3.04 -0.82 -0.62; O 1.64 2.71 0.66; Ga -1.64 -2.30 1.62; O -0.02 -2.88 -1.81; Ga 2.35 -1.39 2.08; Ga 1.14 -3.27 -0.32; Ga -1.84 -2.68 -1.52"}}}, "+2": {"mean_from_its_crystal_eV": {"r²SCAN+rVV10": 0.22, "PBEsol": 0.33}, "mean_from_the_free_atom_eV": {"r²SCAN": -2.47, "r²SCAN+rVV10": -2.95, "PBEsol": -2.76, "HSE06": -2.1, "DD-PBE0": -2.28}, "r²SCAN_lowest_sites": {"cell 1": {"charge_correction_in_that_eV": 0.45, "film's_bonds_changed": {"broken": {"Ga–O": 2}, "made": {"Ga–O": 2}}, "neighbours_Å": "O 2.08, O 2.09, O 2.22, O 2.38", "guest's_Bader_charge_e": 0.95, "cell's_moment_μB": 1.0, "guest's_Hirshfeld_moment_μB": 0.41, "highest_filled_level": {"over_the_film's_valence_edge_eV": -0.25, "share_on_the_guest": 0.34}, "lowest_empty_level": {"over_the_film's_valence_edge_eV": 0.76, "share_on_the_guest": 0.42}, "atoms_within_3.6_Å_of_the_guest_xyz": "O -0.03 -1.20 1.70; O -0.10 0.67 -1.98; O 1.81 0.96 0.85; O -0.90 -2.10 -0.70; O -0.57 1.83 2.12; Ga 1.87 -0.52 2.11; Ga -0.07 -3.04 0.89; Ga -1.72 -0.01 -2.69; Ga 1.57 0.12 -2.79; Ga 1.28 2.31 2.04; Ga -1.98 -1.54 2.31; O 1.57 -1.80 -2.44; O -3.10 -1.28 0.79; O 2.85 -1.68 1.01; Ga -2.76 -2.02 -0.82; Ga 0.07 -2.78 -2.21"}, "cell 2": {"from_its_crystal_eV": 0.25, "charge_correction_in_that_eV": 0.33, "film's_bonds_changed": {"broken": {"Ga–O": 20}, "made": {"Ga–O": 22}}, "neighbours_Å": "O 2.03, O 2.10, O 2.18, O 2.71", "guest's_Bader_charge_e": 0.95, "cell's_moment_μB": 1.0, "guest's_Hirshfeld_moment_μB": 0.4, "highest_filled_level": {"over_the_film's_valence_edge_eV": -0.19, "share_on_the_guest": 0.32}, "lowest_empty_level": {"over_the_film's_valence_edge_eV": 0.72, "share_on_the_guest": 0.41}, "atoms_within_3.6_Å_of_the_guest_xyz": "O 1.42 -1.45 0.17; O -1.65 1.26 -0.33; O 1.26 0.36 1.74; O 1.85 0.33 -1.95; O -2.23 -1.65 -0.29; O -2.21 -0.46 1.79; Ga -2.99 0.06 0.13; Ga -1.70 -2.26 1.42; Ga 2.05 2.11 -1.29; O 1.58 2.78 0.44; Ga 3.01 -0.82 -0.82; Ga -1.18 2.82 -1.08; O 0.33 2.55 -2.12; Ga 2.37 -1.23 2.02; Ga 1.07 -3.20 -0.50; O -0.06 -2.82 -2.01; Ga 0.53 1.10 3.26; O 3.42 1.06 -0.16"}}}}, "charges_with_no_value": {"−1": "In r²SCAN an electron lies in the film, away from the guest, in most or all of the cells.", "0": "In r²SCAN an electron lies in the film, away from the guest, in most or all of the cells."}, "run_times": ["the guest's starting places, by geometry alone, 2 runs: 6 s each on 4 vCPUs (AMD EPYC).", "relaxations with a learned potential, and not DFT, 16 runs (106 atoms): 3 to 16 s each on one shared H100.", "relaxations at each charge, in r²SCAN at the searches' cutoff, in our DFT code, 2 runs (106 atoms): 43 to 54 s each on one H100.", "relaxations at each charge, in r²SCAN at the searches' cutoff, in our DFT code, 4 runs (106 atoms): 233 to 671 s each on 4 vCPUs (AMD EPYC 9755).", "single points in r²SCAN, then r²SCAN+rVV10, then PBEsol, with the search for lower states, in our DFT code, 6 runs (105 to 106 atoms): 54 to 348 s each on 8 vCPUs (AMD EPYC, AMD EPYC 9755).", "single points in HSE06, then DD-PBE0, with the search for lower states, in our DFT code, 2 runs (105 atoms): 13 s each on one H200.", "relaxations of the film with the guest taken out, in r²SCAN at the searches' cutoff, in our DFT code, 4 runs (105 atoms): 88 to 276 s each on 4 vCPUs (AMD EPYC 9755).", "single points in r²SCAN, with the search for lower states, in our DFT code, 4 runs (105 atoms): 57 to 114 s each on 8 vCPUs (AMD EPYC 9755).", "single points in HSE06, then DD-PBE0, with the search for lower states, in our DFT code, 4 runs (106 atoms): 16 to 28 s each on one H100.", "the free atom in r²SCAN, in our DFT code (1 atoms): 19 s on 8 vCPUs (AMD EPYC).", "the free atom in r²SCAN+rVV10, in our DFT code (1 atoms): 20 s on 8 vCPUs (AMD EPYC).", "the free atom in PBEsol, in our DFT code (1 atoms): 10 s on 8 vCPUs (AMD EPYC).", "the free atom in HSE06, in our DFT code (1 atoms): 25 s on 8 vCPUs (AMD EPYC).", "the free atom in DD-PBE0, in our DFT code (1 atoms): 40 s on 8 vCPUs (AMD EPYC 9755).", "the guest's own crystal, relaxed in r²SCAN, in our DFT code (1 atoms): 9 s on 8 vCPUs (AMD EPYC).", "the guest's own crystal, relaxed in r²SCAN+rVV10, in our DFT code (1 atoms): 10 s on 8 vCPUs (AMD EPYC).", "the guest's own crystal, relaxed in PBEsol, in our DFT code (1 atoms): 7 s on 8 vCPUs (AMD EPYC)."]}